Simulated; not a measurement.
{"material": "GaN with Li on 4.17% of the cation sites and Si on 8.33% of the cation sites, stress-free", "wanted": "its permittivity, stiffness and piezoelectric constants", "series": ["GaN with 2 Li on cation sites and 4 X on cation sites, in a cell of 48 formula units, stress-free: the element X changes", "GaN with n Li on cation sites and 2n Si on cation sites, in a cell of 48 formula units, stress-free: the number n changes"], "method": "Plane-wave PAW DFT in our DFT code, at 0 K, in a neutral periodic cell of 48 formula units, Ga42Si4Li2N48, with a smooth cutoff centred at 570 eV (510 in HSE06). Structures were searched with the learned potential PET-MAD, and relaxed on the forces of r²SCAN+rVV10. The cations are in one fixed quasi-random arrangement. The cell's a and c are relaxed, and it keeps its hexagonal shape. Values in r²SCAN, PBEsol, LDA and HSE06 are each relaxed again in that functional, on its own lattice. Gaps are between the last filled and the first empty level on four k-points that include Γ, after a search for lower electronic states. Optical permittivities and Born charges are by perturbation theory, on k-points that our DFT code refines. The ions' harmonic response, the stiffness and the Berry phases are by finite differences on a shifted 2×2×2 k-mesh, and in HSE06 on those four points.", "definitions": "Permittivities are relative and at fixed strain, stiffnesses are at fixed field, and piezoelectric constants are the proper ones. All are those of one domain, with no part from moving walls, hopping defects or a change of phase. Axis 3 is c, from a cation to the anion that it bonds along c, and the tensors are averaged about it. d33f = e33/C33 and e31f = e31 − e33·C13/C33 are a clamped film's, kt² = e33²/(e33² + ε₀·ε33·C33), and the sound speed is the longitudinal one at open circuit. The effective polar frequency is that at which one vibration with all the Born charges' strength would give the ions' part of the permittivity. The shifts are means along axis 3, for a field or a strain along it, and linearity is tested only there. Coordinations are Hoppe's effective ones.", "known_errors": ["Mean errors of r²SCAN+rVV10 against measurements at room temperature, with marks that were set beforehand: undoped wurtzites' stiffness, 5% on 15 values (mark 10%); undoped wurtzites' piezoelectric constants, 17% on 6 values (mark 20%); undoped wurtzites' static permittivity, 8% on 5 values (mark 15%); d33 in wurtzite alloys other than AlScN, 57% on 4 values (mark 30%), which misses; their gain in d33, 37% on 6 changes with doping (mark 50%); wurtzites' optical permittivity, 12% on 11 values (mark 10%) and 37% on 5 changes with doping (mark 50%), which misses.", "For GaN alone, the sizes were off by these amounts: static permittivity +0 to +1% (2 values); stiffness −2 to +5% (5 values); optical permittivity +1% (1 value).", "Most alloys' measured values are films' or resonators', and laboratories differ by up to about half, so that error may not all be the method's. Strained films, GaN's piezoelectric constants and hosts other than AlN, GaN and ZnO weren't checked against measurements.", "Against denser k-meshes, in three alloys, the semilocal permittivities, stiffnesses and e33 moved by 0.2% at most, and the shears' e by under 2%.", "In 8 polar cells VASP, along our DFT code's patterns of shifts, differed on average by 12.6% in the ions' part of ε33, 1.2% in e33 and 0.3% in C33.", "In 12 nitride alloys, the standard deviation between two or three quasi-random arrangements was 0 to 8% in e33, 1 to 12% in d33f and 0 to 5% in ε33."], "phases": {"wurtzite": {"static_permittivity_33": {"r²SCAN+rVV10": 10.54, "r²SCAN": 10.63, "PBEsol": 11.2, "LDA": 10.74, "HSE06": 10.32}, "static_permittivity_11": {"r²SCAN+rVV10": 9.58, "r²SCAN": 9.65, "PBEsol": 10.16, "LDA": 9.78, "HSE06": 9.34}, "optical_permittivity_33": {"r²SCAN+rVV10": 5.4, "r²SCAN": 5.39, "PBEsol": 5.88, "LDA": 5.69, "HSE06": 5.1}, "optical_permittivity_11": {"r²SCAN+rVV10": 5.25, "r²SCAN": 5.24, "PBEsol": 5.7, "LDA": 5.53, "HSE06": 4.97}, "e33_C_per_m2": {"r²SCAN+rVV10": 0.8, "r²SCAN": 0.74, "PBEsol": 0.77, "LDA": 0.83, "HSE06": 0.79}, "e31_C_per_m2": {"r²SCAN+rVV10": -0.42, "r²SCAN": -0.39, "PBEsol": -0.41, "LDA": -0.45, "HSE06": -0.4}, "e15_C_per_m2": {"r²SCAN+rVV10": -0.3, "r²SCAN": -0.27, "PBEsol": -0.29, "LDA": -0.32, "HSE06": -0.28}, "d33_pm_per_V": {"r²SCAN+rVV10": 2.7, "r²SCAN": 2.5, "PBEsol": 2.8, "LDA": 2.8, "HSE06": 2.6}, "d31_pm_per_V": {"r²SCAN+rVV10": -1.4, "r²SCAN": -1.3, "PBEsol": -1.5, "LDA": -1.5, "HSE06": -1.3}, "d15_pm_per_V": {"r²SCAN+rVV10": -3.1, "r²SCAN": -2.8, "PBEsol": -3.2, "LDA": -3.3, "HSE06": -2.8}, "d33f_pm_per_V": {"r²SCAN+rVV10": 2.03, "r²SCAN": 1.9, "PBEsol": 2.07, "LDA": 2.09, "HSE06": 2.01}, "e31f_C_per_m2": {"r²SCAN+rVV10": -0.62, "r²SCAN": -0.56, "PBEsol": -0.6, "LDA": -0.65, "HSE06": -0.59}, "thickness_coupling_kt2_percent": {"r²SCAN+rVV10": 1.7, "r²SCAN": 1.5, "PBEsol": 1.6, "LDA": 1.8, "HSE06": 1.7}, "C33_GPa": {"r²SCAN+rVV10": 395, "r²SCAN": 391, "PBEsol": 373, "LDA": 399, "HSE06": 392}, "C11_GPa": {"r²SCAN+rVV10": 355, "r²SCAN": 352, "PBEsol": 334, "LDA": 355, "HSE06": 357}, "C12_GPa": {"r²SCAN+rVV10": 130, "r²SCAN": 126, "PBEsol": 122, "LDA": 132, "HSE06": 127}, "C13_GPa": {"r²SCAN+rVV10": 96, "r²SCAN": 92, "PBEsol": 91, "LDA": 98, "HSE06": 94}, "C44_GPa": {"r²SCAN+rVV10": 97, "r²SCAN": 98, "PBEsol": 91, "LDA": 96, "HSE06": 100}, "sound_speed_along_c_km_per_s": {"r²SCAN+rVV10": 8.32, "r²SCAN": 8.28, "PBEsol": 8.1, "LDA": 8.27, "HSE06": 8.31}, "gap_eV": {"r²SCAN+rVV10": 1.96, "r²SCAN": 1.95, "PBEsol": 1.48, "LDA": 1.71, "HSE06": 2.85}, "lattice_constants_A": {"r²SCAN+rVV10": [3.158, 5.135], "r²SCAN": [3.165, 5.145], "PBEsol": [3.164, 5.147], "LDA": [3.135, 5.102], "HSE06": [3.166, 5.138]}, "what_explains_them_in_r²SCAN+rVV10": {"c_over_a": 1.626, "mean_u": 0.3768, "least_and_most_buckling_of_a_column_A": [0.58, 0.72], "volume_per_cation_site_A3": 22.17, "density_g_per_cm3": 5.814, "by_element": {"Ga": {"coordination": 3.9, "bond_A": 1.939, "bader_charge_e": 1.67, "born_charge_11_33_e": [2.64, 2.77], "shift_against_N_pm_per_MV_per_cm": 0.24, "shift_against_N_pm_per_percent_of_strain": 0.87}, "Si": {"coordination": 4.0, "bond_A": 1.773, "bader_charge_e": 3.15, "born_charge_11_33_e": [3.15, 3.28], "shift_against_N_pm_per_MV_per_cm": 0.16, "shift_against_N_pm_per_percent_of_strain": 0.31}, "Li": {"coordination": 3.8, "bond_A": 1.996, "bader_charge_e": 0.87, "born_charge_11_33_e": [0.93, 1.0], "shift_against_N_pm_per_MV_per_cm": 0.15, "shift_against_N_pm_per_percent_of_strain": 1.29}, "N": {"coordination": 3.9, "bond_A": 1.92, "bader_charge_e": -1.76, "born_charge_11_33_e": [-2.61, -2.73]}}, "largest_shear_stress_that_the_held_shape_leaves_GPa": 0.4, "effective_polar_frequency_11_33_per_cm": [561, 538], "ions'_part_of_the_permittivity_33": {"linear": 5.14, "between fields of ±1 MV/cm": 5.14}, "with_the_ions_clamped": {"e33_C_per_m2": -0.83, "C33_GPa": 471}, "ions'_part_of_e33_C_per_m2": {"linear": 1.64, "between strains of ±0.5%": 1.64}}}}, "changes": {"from": "GaN, stress-free", "the wurtzite phase's static permittivity along c": {"r²SCAN+rVV10": 0.0, "r²SCAN": 0.0, "PBEsol": 0.01, "LDA": 0.04, "HSE06": 0.04, "methods_agree_on_the_sign": "too close to tell"}, "the wurtzite phase's e33, in C/m²": {"r²SCAN+rVV10": 0.01, "r²SCAN": 0.01, "PBEsol": 0.02, "LDA": 0.02, "HSE06": 0.02, "methods_agree_on_the_sign": "too close to tell"}, "the wurtzite phase's d33 with its plane clamped, in pm/V": {"r²SCAN+rVV10": 0.07, "r²SCAN": 0.08, "PBEsol": 0.11, "LDA": 0.11, "HSE06": 0.09, "methods_agree_on_the_sign": "yes"}, "the wurtzite phase's thickness coupling kt², in %": {"r²SCAN+rVV10": 0.1, "r²SCAN": 0.1, "PBEsol": 0.1, "LDA": 0.1, "HSE06": 0.1, "methods_agree_on_the_sign": "too close to tell"}, "the wurtzite phase's C33, in GPa": {"r²SCAN+rVV10": -9, "r²SCAN": -8, "PBEsol": -9, "LDA": -10, "HSE06": -9, "methods_agree_on_the_sign": "yes"}}, "r²SCAN+rVV10_structure_of_the_wurtzite_phase": {"cell_A": [[9.474, 0.0, 0.0], [0.0, 10.94, 0.0], [0.0, 0.0, 10.269]], "fractional_positions": {"Ga": "0.9997 0.9984 0.0013; 0.1675 0.2508 0.0000; 0.0022 0.1674 0.2508; 0.1694 0.4182 0.2498; 0.0016 0.9996 0.5023; 0.1684 0.2489 0.5031; 0.9992 0.1664 0.7520; 0.1686 0.4188 0.7480; 0.9990 0.5009 0.9997; 0.1703 0.7476 0.9995; 0.9930 0.6694 0.2495; 0.1679 0.9148 0.2494; 0.0014 0.5034 0.4972; 0.1694 0.7463 0.5059; 0.0019 0.6692 0.7509; 0.1666 0.9121 0.7486; 0.3336 0.9983 0.0000; 0.4989 0.2514 0.9970; 0.3340 0.1645 0.2493; 0.5021 0.4188 0.2476; 0.4992 0.2505 0.5022; 0.3328 0.1673 0.7491; 0.3330 0.5059 0.9935; 0.4963 0.7488 0.0039; 0.3377 0.6663 0.2484; 0.4995 0.9136 0.2492; 0.5014 0.7459 0.5044; 0.5000 0.9129 0.7489; 0.6659 0.9994 0.0010; 0.8342 0.2528 0.0017; 0.6658 0.1690 0.2491; 0.6649 0.0004 0.5014; 0.8339 0.2505 0.4985; 0.6695 0.1683 0.7524; 0.8321 0.4176 0.7495; 0.6678 0.5014 0.0005; 0.8316 0.7498 0.0038; 0.8322 0.9131 0.2499; 0.6634 0.5050 0.4952; 0.8294 0.7480 0.5007; 0.6590 0.6686 0.7506; 0.8319 0.9149 0.7500", "Si": "0.3344 0.9986 0.5010; 0.4990 0.4165 0.7447; 0.3369 0.4972 0.5028; 0.8308 0.4166 0.2478", "Li": "0.3343 0.6689 0.7494; 0.6679 0.6670 0.2489", "N": "0.0008 0.0022 0.1914; 0.1688 0.2516 0.1910; 0.0024 0.1684 0.4393; 0.1819 0.4209 0.4440; 0.9996 0.0012 0.6897; 0.1660 0.2500 0.6898; 0.9994 0.1676 0.9415; 0.1664 0.4171 0.9370; 0.9879 0.4914 0.1948; 0.1656 0.7472 0.1930; 0.0012 0.6683 0.4378; 0.1820 0.9219 0.4435; 0.9990 0.4994 0.6849; 0.1617 0.7515 0.6871; 0.9996 0.6659 0.9403; 0.1668 0.9173 0.9377; 0.3325 0.0010 0.1880; 0.4979 0.2510 0.1874; 0.3346 0.1538 0.4447; 0.4870 0.4194 0.4395; 0.3339 0.0030 0.6736; 0.5020 0.2605 0.6932; 0.3333 0.1662 0.9365; 0.4987 0.4170 0.9188; 0.3349 0.4982 0.1844; 0.4959 0.7528 0.1906; 0.3335 0.6487 0.4448; 0.4858 0.9227 0.4434; 0.3471 0.4808 0.6733; 0.5021 0.7536 0.6868; 0.3335 0.6676 0.9410; 0.4999 0.9185 0.9371; 0.6667 0.0032 0.1910; 0.8363 0.2612 0.1950; 0.6647 0.1696 0.4388; 0.8330 0.4171 0.4235; 0.6656 0.0042 0.6891; 0.8341 0.2520 0.6863; 0.6679 0.1690 0.9412; 0.8336 0.4172 0.9364; 0.6788 0.4821 0.1882; 0.8368 0.7534 0.1866; 0.6655 0.6669 0.4426; 0.8334 0.9182 0.4404; 0.6535 0.4907 0.6894; 0.8311 0.7473 0.6908; 0.6653 0.6656 0.9393; 0.8324 0.9178 0.9383"}}, "run_times": ["one phase's search with PET-MAD, and its r²SCAN+rVV10 relaxations in our DFT code, 2 runs (96 atoms): 87 to 293 s each on 8 vCPUs (AMD EPYC, Intel Xeon).", "r²SCAN+rVV10 relaxations and responses to fields and strains, for 1 phase, in our DFT code (96 atoms): 2,985 s on 16 vCPUs (AMD EPYC).", "the phases relaxed again in r²SCAN, in our DFT code, with steps from PET-MAD (96 atoms): 74 s on 8 vCPUs (Intel Xeon).", "r²SCAN relaxations and responses to fields and strains, for 1 phase, in our DFT code (96 atoms): 2,817 s on 16 vCPUs (AMD EPYC).", "the phases relaxed again in PBEsol, in our DFT code, with steps from PET-MAD (96 atoms): 71 s on 8 vCPUs (Intel Xeon).", "PBEsol relaxations and responses to fields and strains, for 1 phase, in our DFT code (96 atoms): 2,401 s on 16 vCPUs (AMD EPYC).", "the phases relaxed again in LDA, in our DFT code, with steps from PET-MAD (96 atoms): 52 s on 8 vCPUs (Intel Xeon).", "LDA relaxations and responses to fields and strains, for 1 phase, in our DFT code (96 atoms): 3,567 s on 16 vCPUs (Intel Xeon 6975P-C).", "HSE06 relaxations and responses to fields and strains, for 1 phase, in our DFT code (96 atoms): 11,783 s on 16 vCPUs (Intel Xeon)."]}